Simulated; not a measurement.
{"film": "Rh", "face": "Rh(211)", "precursor": "Rh(CH2CHCHCH2)Cp", "co_reactants": ["CH3OH"], "abbreviations": {"CpH": "cyclopentadiene, C5H6", "Cp": "cyclopentadienyl, C5H5"}, "about": "A calculated cycle of thermal atomic layer deposition (ALD), in growth on one face of the film itself, so it says nothing of nucleation on another material. Its values are calculated, and use a measurement only where they say so. The precursor and the process may never have been tried, and volatility wasn't calculated. * marks an adsorbed species, (g) a gas and (s) a solid. Formulas show which atoms are joined, and no multiple bonds.", "caveat": "In rev-vdW-DF2's tests of this slab with Cl, CO and an adatom, a finer k-mesh than the energies' moved an energy of adsorption by up to 0.02 eV (1.3%), a wider cell (where the site was the same) by 0.006 eV (0.4%), and more held layers by 0.03 eV (1.7%), where the percentages are of those energies' mean size. The clean slab has no moment in rev-vdW-DF2, but r²SCAN+rVV10 has a magnetic state that is 2 meV an atom lower, which isn't used.", "series": ["Thermal ALD on Rh(211) with CH3OH, in which the metal's precursor changes", "Thermal ALD on Rh(211) from Rh(CH2CHCHCH2)Cp, in which the co-reactant changes", "Thermal ALD from Rh(CH2CHCHCH2)Cp and CH3OH, in which the film or its face changes"], "conditions": "Rh(CH2CHCHCH2)Cp at 10 Pa for 2 s, then CH3OH at 100 Pa for 10 s, each followed by 5 s in vacuum.", "method": {"slab": "The slab was cut from the crystal at rev-vdW-DF2's lattice (a = 3.811 Å), and is 8.4 Å thick, with its lowest 50% of atoms held. It has (111) terraces three atoms wide, between (100) steps.", "dft": "Plane-wave PAW DFT in our DFT code. Each adsorbed fragment and each step was calculated alone on a slab about 11 to 14 Å wide. Learned potentials proposed poses and paths, and rev-vdW-DF2 gave the structures and the adsorbates' harmonic vibrations. r²SCAN+rVV10, optB88-vdW and RPBE are single points on those. optB88-vdW is close kin to rev-vdW-DF2, so their agreement shows little. RPBE has no dispersion, and can leave a molecule unbound on those structures, which acts as a false barrier to its landing, so its kinetics means little for bulky precursors.", "network": "The steps were listed by rule: the loss of each ligand, the scissions of small fragments, chosen transfers of H and of ligands, and the ways to volatile products. A step outside that list may be faster. A metal complex or silane that any of our cycles doses is taken only in the pose in which it lands, even where a step makes it on the face. Some have a form that is lower by 0.2 to about 2 eV, so such a step can be far too slow. A larger ligand breaks down only by the one or two routes that a rough search with the learned potential PET-MAD found easiest, and takes H in one order. That choice matters: for one Ru precursor, adding other cycles' carbon fragments cut the growth 7 to 600 times, and the precursor's own deposition thousands of times.", "rates": "Harmonic transition-state theory, on the adsorbates' own modes less a saddle's lowest, with those under 50 cm⁻¹ raised to that, and ideal gases with their full entropy. There's no tunnelling, and equivalent paths count once. Diffusion and a molecule's landing in its adsorbed state are assumed to have no barrier. An atom joins or leaves a solid, with no barrier, as a bare adatom. On a flat face a lone one usually lies well above the solid, so the last ligand may leave more easily at a real step or island. A metal atom can also do so with one of the face's O, as at a kink, and in a further run with one halogen. Either can give etching, which may or may not be real. Where DFT's layers of a compound film's own elements, or of Al or Zn, gather into islands, atoms also pass straight between those and the solids, which can speed etching as well as growth, though a step's values are a lone adatom's. Other atoms first have to leave theirs.", "simulation": "Our own mean-field rate equations, with 15 sites a nm² and nothing fitted to measurements, ran from the clean face for up to 100 cycles. Residues can go on building up for thousands, so even a growth that isn't marked as still changing may later fall, or stop. By-products never return, one with a metal, Si or B but no C or H leaves no faster than its vapour pressure in that functional allows (where it isn't also a reactant, and the calculated solids and 100 Pa of O2 can make it up; RPBE's is often many powers of ten above the others', and can give false etching), and the face keeps its structure. In a cycle, residues stay on top and block the face, and a solid that their chemical potentials favour is only noted. The precursor was also run by itself, on the steps that all its cycles on this face share, and once more with its metal's carbides, nitrides, oxides and phosphides free to grow and one atomic layer of the film within reach. Any carbon of its own can also become graphite, with no barrier, in a third such run, and in no other. In those three its own O, and its N except on a nitride, are crowded as its other fragments are. No other solid has a surface of its own, so the model can miss the growth of an oxide that ends a real window. The cycles ended sooner only where they repeated exactly, or were very slow to integrate. Any others are marked as still changing if their deposit varied by over 5% plus 0.005 atoms a nm² in the last 30, unless they swing. A swing's mean can depend on the time steps. Bare foreign adatoms that are under 1e-20 a site name no solid, unless the face also holds islands of them, or bare carbon chains.", "crowding": "A fragment's binding weakens as in DFT's layers of it, or of one with the same two or more atoms other than H, and steeply beyond the densest, which a small cell can make too sharp for a large ligand. Any other, and NH3, is raised by the layer's spreading pressure times its van der Waals footprint, and if it's volatile by at most its binding. Any attraction in DFT's layers is left out, unless single atoms gather into islands. A gas with a calculated vapour pressure counts as volatile above 1e-4 Pa, a sharp switch that can itself start or stop the growth. Only this cycle's own layers lend their curves, so another cycle on this face may crowd the same fragment differently. A molecule that may lie on top of the layer takes almost no room, so one that evaporates slowly can pile up past a layer. A metal complex's saddle is raised as its reactants are, and any other by the mean of its two sides. There are no hydrogen bonds between unlike species, so NH3 and H2O are hindered too much. In 5678 of our rev-vdW-DF2 calculations of a fragment or a saddle in a layer of another, made after this rule was chosen, the mean rise was 0.52 eV, and 0.80 eV by this rule, whose mean error was 0.50 eV (77% of the rises' mean size). 40% of those layers were of O, CO, Cl or F, and 75% on pure metals. A full layer can jam, since a step's products need their whole size in it, which can give a false lack of growth. Growth can be very sensitive to those sizes: making one residue 7% smaller cut one cycle's a hundredfold, and giving fragments that differ only in H their own sizes, in place of one, moved some onsets by over 200 K, in several functionals alike. The model also assumes that H crowds only H, that bare metal atoms crowd only each other, that a co-reactant's own O, N, halogen, Si, B, Al or Zn species crowd only each other (but for O beside a halide or oxide precursor), and that all the rest crowd each other. In DFT's layers those groups do crowd each other. The assumption stands in for a real layer's defects and for reactions on top of it, so the groups' amounts can add up to more than a real face holds. One further run has a single group. Where a layer was calculated in two cells, and its lone fragment binds more strongly in the wider one than in the narrower, that gain is left out, as is any smaller repulsion."}, "checks_against_measurements": ["This model missed our pass mark against published processes (70% of each outcome right, and temperatures within 50 K, better than guessing their median and 75% in order). So did an earlier version, whose cases guided its changes. It ran at its own doses, on flat faces, and is fitted to no case, but wasn't built blind to any. Growth counted, self-limited or not, at any temperature that the paper tried, unless one foreign solid stayed favoured. The figures are rev-vdW-DF2's. Its new cases are too few for a pass. Of 6 processes that grew the metal, it grew it in 3, but all of those are just old cases with one more dose. In 6 that grew an oxide or a nitride, it grew no metal, but nothing else either. For 7 precursors, its temperatures of decomposition were a mean 219 K from the published ones (42% of the absolute temperature; +162 K with its sign), or 120 K (23%; +40 K) if their carbon can become graphite, against 85 K for guessing their median. Many of the published ones are only upper bounds, and one is disputed. On the old cases, which are no test of the changes, it grew the metal in 19 of the 24 that did (RPBE in 4, and rev-vdW-DF2 in 2 if every adsorbate crowds every other), and wrongly in 3 of the 11 that didn't. It was off by 78 K (16%; +58 K) in 18 lowest reported temperatures of growth, against 47 K for guessing, and by 267 K (50%; +255 K) in 8 of decomposition, or 126 K (24%; +37 K) with graphite, against 86 K. Temperatures outside 50 to 650 °C count as those ends, and without graphite 9 of the 15 precursors didn't decompose below 650 °C. Most of the processes that grew the metal burn the ligands of Ru, Rh or Ir, and none confirms the model's growth from a chloride, or of a silicide or an aluminide.", "Against the tabulated enthalpies of 26 whole reactions of 12 precursors (halides, carbonyls and RuO₄), for each molecule of precursor, the mean absolute error was 1.57 eV (47% of the mean size) in rev-vdW-DF2, 1.59 (47%) in r²SCAN+rVV10, 1.94 (57%) in optB88-vdW and 1.76 (52%) in RPBE. Every one was too far uphill in every method, so the methods' spread doesn't show this error. VASP repeated three of them in all but RPBE, and was a further 0.05 to 0.36 eV uphill (2% to 13% of the error). In rev-vdW-DF2, 93 differences between them of over 0.3 eV (5.1 on average) were 15% off, and 95% had the right sign. So rev-vdW-DF2 missed our pass mark (0.5 eV and 15%). For 3 that burn two precursors' ligands, the mean absolute error was 5.53 eV (8.9% of the mean size) in rev-vdW-DF2, 4.46 (7.1%) in r²SCAN+rVV10, 5.67 (9.1%) in optB88-vdW and 4.88 (7.8%) in RPBE. So rev-vdW-DF2 missed our pass mark (the same).", "Against 15 barriers of small molecules on Ru, Rh, Ir and NiAl, derived from measurements (three are those of functionals that match molecular beams, one of them RPBE), the mean absolute error was 0.41 eV (46% of the mean size) in rev-vdW-DF2, 0.50 (55%) in r²SCAN+rVV10, 0.35 (39%) in optB88-vdW and 0.16 (18%) in RPBE. On average rev-vdW-DF2 put the 7 from the gas 0.56 eV (77%) too low, the 5 splittings on the surface 0.29 eV (31%) too low and the 3 recombinations 0.28 eV (22%) too high. In rev-vdW-DF2, 29 differences between them of over 0.2 eV (0.87 on average) were 58% off, and 86% had the right sign. So rev-vdW-DF2 missed our pass mark (0.2 eV and 25%, with differences under 50% off and 85% right in sign). RPBE met it. Trends between faces are barely tested. No measured case had a halogen, a precursor or a large ligand, or was on Mo or a silicide.", "Against 9 binding energies of H, O and small molecules on Ru, Rh and Ir, derived from measurements, the mean absolute error was 0.33 eV (29% of the mean size) in rev-vdW-DF2, 0.49 (43%) in r²SCAN+rVV10, 0.33 (29%) in optB88-vdW and 0.29 (25%) in RPBE. In rev-vdW-DF2, all of them were too strong. RPBE's error is mostly that of NH₃ and two alkanes, which it binds too weakly or not at all. In rev-vdW-DF2, 7 differences between them of over 0.2 eV (0.61 on average) were 25% off, and 100% had the right sign. So rev-vdW-DF2 missed our pass mark (0.2 eV and 25%, with differences under 50% off and 85% right in sign). Trends between faces are barely tested. No measured case had a halogen, a precursor or a large ligand, or was on Mo or a compound."], "this_network": {"fragments": 64, "steps": {"with a saddle": 87, "with no saddle on their lowest proposed path": 3, "with an estimated top": 2}, "layers": 13}, "how_steps_are_given": "Each functional's list is the reaction energy and the barrier (electronic, in eV), and log10 of the rate constant per second at 200, 300 and 400 °C. All are for the bare face, and count from reactants that lie apart, so crowding changes them. A rate is the constant times each reactant's coverage, and a landing's is for one site at its dose's pressure. The bonds and the prefactor are rev-vdW-DF2's, and the prefactor goes with the electronic barrier at 300 °C. The lists of fastest steps rank only scissions, chosen transfers and desorption, and not additions or most other reverse steps, which may be faster.", "cycle": {"simulation": "rev-vdW-DF2's at 575 °C", "outcome": "self-limited growth, with solid C favoured", "its last cycle's balance for each Rh atom, to two figures, without traces but with side reactions, which an endless supply of gas can make huge": "Rh(CH2CHCHCH2)Cp(g) + 12 CH3OH(g) → Rh(s) + 0.99 CH2CHCHCH2(g) + 11 HCHO(g) + 2.5 C2H2(g) + 1.4 CO(g) + 14 H2(g)", "route": "One closed route along that cycle's net flows, for one unit of Rh. Others run beside it, so its net reaction needn't be the balance.", "net": {"reaction": "Rh(CH2CHCHCH2)Cp(g) + 1/2 CH3OH(g) → Rh(s) + CH2CHCHCH2(g) + 1/2 HCHO(g) + 5/2 C2H2(g) + 1/2 H2(g)", "electronic energy, and free energy at 200, 300 and 400 °C with each gas at 1 bar, in eV": {"rev-vdW-DF2": [5.71, 2.94, 2.44, 1.93], "r²SCAN+rVV10": [6.17, 3.39, 2.89, 2.39], "optB88-vdW": [5.43, 2.66, 2.15, 1.65], "RPBE": [5.17, 2.4, 1.89, 1.39]}, "agreement": "The functionals agree on the sign at 300 °C, where they differ by up to 1.00 eV, or 43% of its mean size.", "by_other_methods": {"about": "Enthalpy at 298 K, partly from measurement. The gases and the solid's free atoms are in each method, in Gaussians, with rev-vdW-DF2's vibrations. The atoms condense by their elements' measured enthalpies of sublimation (CRC Handbook, 2000), and a compound forms from its elements in rev-vdW-DF2. It has no spin–orbit coupling, whose lowering of a heavy atom would put deposition further downhill. No rate or simulation uses it. Against the tabulated enthalpies of 12 reductions of gaseous halides and oxides by H₂, the mean absolute error was 0.46 eV (20% of the mean size) in ωB97M-V, 0.55 (23%) in ωB97M(2) and 0.35 (15%) in CCSD(T). So ωB97M-V missed our pass mark (0.5 eV and 15%). On the 26 reactions by which the slabs' methods were checked, the mean absolute error was 0.72 eV (21% of the mean size) in ωB97M-V, 0.85 (25%) in ωB97M(2) and 0.32 (9.4%) in CCSD(T). On the 3 that burn ligands, the mean absolute error was 1.68 eV (2.7% of the mean size) in ωB97M-V, 1.68 (2.7%) in ωB97M(2) and 0.32 (2.1%) in CCSD(T) (on the 1 that gave a value). No scored case had Rh or Ir.", "enthalpy_at_25_°C_eV": {"CCSD(T)": 5.01, "ωB97M-V": 4.77, "ωB97M(2)": 5.41}}}, "doses": [{"dose": "Rh(CH2CHCHCH2)Cp", "sum": "Rh(CH2CHCHCH2)Cp(g) → Rh(s) + CH2CHCHCH2(g) + 2 C2H2(g) + 1/2 H2(g) + 1/2 C2*", "steps": [{"step": "Rh(CH2CHCHCH2)Cp(g) → Rh(CH2CHCHCH2)(Cp)*", "rev-vdW-DF2": [-3.84, 0.0, 3.7, 3.7, 3.7], "r²SCAN+rVV10": [-4.38, 0.0, 3.7, 3.7, 3.7], "optB88-vdW": [-3.79, 0.0, 3.7, 3.7, 3.7], "RPBE": [-1.25, 0.0, 3.7, 3.7, 3.7]}, {"step": "Rh(CH2CHCHCH2)(Cp)* → Rh(cyclo[CCHCHCHCH])(CH2CHCHCH2)* + H*", "rev-vdW-DF2": [-0.98, 0.51, 8.5, 9.2, 9.8], "r²SCAN+rVV10": [-1.06, 0.5, 8.5, 9.3, 9.8], "optB88-vdW": [-0.87, 0.61, 7.4, 8.3, 9.0], "RPBE": [-1.02, 0.59, 7.6, 8.5, 9.2], "bonds_at_the_saddle": "C–H 1.64 Å", "log10_prefactor": 13.7}, {"step": "Rh(cyclo[CCHCHCHCH])(CH2CHCHCH2)* → Rh(CH2CHCHCH2)* + cyclo[CCHCHCHCH]*", "note": "Its lowest proposed path only rose, with no saddle, so the barrier is a lower bound for that path.", "rev-vdW-DF2": [-0.09, 0.52, 7.2, 8.2, 8.9], "r²SCAN+rVV10": [-0.2, 0.52, 7.2, 8.2, 8.9], "optB88-vdW": [-0.08, 0.52, 7.2, 8.2, 8.9], "RPBE": [0.02, 0.48, 7.7, 8.6, 9.2], "log10_prefactor": 12.8}, {"step": "Rh(CH2CHCHCH2)* → Rh* + CH2CHCHCH2*", "rev-vdW-DF2": [-0.09, 0.33, 9.0, 9.6, 10.1], "r²SCAN+rVV10": [-0.17, 0.29, 9.5, 10.0, 10.4], "optB88-vdW": [-0.07, 0.37, 8.6, 9.3, 9.8], "RPBE": [-0.06, 0.41, 8.2, 9.0, 9.5], "bonds_at_the_saddle": "Rh–C 2.13 Å", "log10_prefactor": 12.6}, {"step": "cyclo[CCHCHCHCH]* → cyclo[CCCHCHCH]* + H*", "rev-vdW-DF2": [0.24, 0.83, 5.5, 6.8, 7.7], "r²SCAN+rVV10": [0.27, 0.91, 4.6, 6.1, 7.1], "optB88-vdW": [0.27, 0.9, 4.8, 6.2, 7.3], "RPBE": [0.31, 0.83, 5.5, 6.8, 7.8], "bonds_at_the_saddle": "C–H 1.57 Å", "log10_prefactor": 14.1}, {"step": "cyclo[CCCHCHCH]* → CCHCHCHC*", "rev-vdW-DF2": [-1.0, 0.44, 9.0, 9.8, 10.3], "r²SCAN+rVV10": [-1.07, 0.44, 9.1, 9.8, 10.4], "optB88-vdW": [-1.0, 0.48, 8.6, 9.4, 10.0], "RPBE": [-1.07, 0.36, 9.9, 10.5, 10.9], "bonds_at_the_saddle": "C–C 1.85 Å", "log10_prefactor": 13.7}, {"step": "CCHCHCHC* → CHCHC* + CHC*", "rev-vdW-DF2": [-0.08, 1.17, 1.4, 3.5, 5.0], "r²SCAN+rVV10": [-0.24, 1.15, 1.6, 3.7, 5.1], "optB88-vdW": [-0.01, 1.24, 0.7, 2.9, 4.4], "RPBE": [-0.09, 1.22, 0.9, 3.0, 4.6], "bonds_at_the_saddle": "C–C 2.01 Å", "log10_prefactor": 13.8}, {"step": "CH2CHCHCH2* → CH2CHCHCH2(g)", "rev-vdW-DF2": [2.88, 2.88, -12.6, -7.4, -3.7], "r²SCAN+rVV10": [3.29, 3.29, -17.0, -11.0, -6.8], "optB88-vdW": [2.79, 2.79, -11.6, -6.5, -3.0], "RPBE": [1.74, 1.74, -0.4, 2.7, 4.9], "log10_prefactor": 18.0}, {"step": "CHCHC* → CHC* + CH*", "rev-vdW-DF2": [-0.37, 1.21, 0.7, 2.9, 4.4], "r²SCAN+rVV10": [-0.51, 1.26, 0.2, 2.5, 4.1], "optB88-vdW": [-0.24, 1.28, -0.1, 2.3, 3.9], "RPBE": [-0.22, 1.25, 0.3, 2.5, 4.1], "bonds_at_the_saddle": "C–C 1.70 Å", "log10_prefactor": 13.5}, {"step": "CH* → C* + H*", "rev-vdW-DF2": [-0.16, 0.72, 6.8, 7.9, 8.7], "r²SCAN+rVV10": [-0.24, 0.72, 6.8, 7.9, 8.7], "optB88-vdW": [-0.09, 0.81, 5.8, 7.1, 8.0], "RPBE": [-0.11, 0.77, 6.2, 7.5, 8.3], "bonds_at_the_saddle": "C–H 1.37 Å", "log10_prefactor": 14.2}, {"step": "CHC* + H* → C2H2*", "times": "2", "rev-vdW-DF2": [0.43, 0.64, 6.3, 7.5, 8.3], "r²SCAN+rVV10": [0.5, 0.68, 5.8, 7.1, 8.0], "optB88-vdW": [0.37, 0.65, 6.1, 7.3, 8.2], "RPBE": [0.44, 0.64, 6.2, 7.4, 8.3], "bonds_at_the_saddle": "C–H 1.55 Å", "log10_prefactor": 13.1}, {"step": "C2H2* → C2H2(g)", "times": "2", "rev-vdW-DF2": [3.15, 3.15, -16.0, -10.2, -6.2], "r²SCAN+rVV10": [3.5, 3.5, -19.7, -13.3, -8.8], "optB88-vdW": [2.98, 2.98, -14.2, -8.7, -4.9], "RPBE": [2.25, 2.25, -6.4, -2.3, 0.5], "log10_prefactor": 17.5}, {"step": "2 C* → C2*", "times": "1/2", "rev-vdW-DF2": [0.57, 2.02, -8.1, -4.4, -1.8], "r²SCAN+rVV10": [0.72, 2.25, -10.6, -6.4, -3.5], "optB88-vdW": [0.42, 1.91, -7.0, -3.4, -1.0], "RPBE": [0.5, 1.9, -6.9, -3.4, -0.9], "bonds_at_the_saddle": "C–C 1.93 Å", "log10_prefactor": 13.3}, {"step": "2 H* → H2*, with no saddle by assumption", "times": "1/2", "note": "Many starts of H2* fell apart as they relaxed on the learned potential PET-MAD, so the simulation lets it split and rejoin with no saddle, beside any path that has one. DFT didn't test that.", "reaction_energy_eV": {"rev-vdW-DF2": 0.54, "r²SCAN+rVV10": 0.6, "optB88-vdW": 0.52, "RPBE": 0.48}}, {"step": "H2* → H2(g)", "times": "1/2", "rev-vdW-DF2": [0.59, 0.59, 8.3, 9.3, 10.0], "r²SCAN+rVV10": [0.75, 0.75, 6.5, 7.8, 8.7], "optB88-vdW": [0.52, 0.52, 9.0, 9.8, 10.4], "RPBE": [0.38, 0.38, 10.5, 11.1, 11.5], "log10_prefactor": 14.4}, {"step": "Rh* → Rh(s)", "reaction_energy_eV": {"rev-vdW-DF2": -0.4, "r²SCAN+rVV10": -0.39, "optB88-vdW": -0.38, "RPBE": -0.34}}]}, {"dose": "CH3OH", "sum": "1/2 CH3OH(g) + 1/2 C2* → 1/2 HCHO(g) + 1/2 C2H2(g)", "steps": [{"step": "CH3OH(g) → CH3OH*", "times": "1/2", "rev-vdW-DF2": [-0.82, 0.0, 5.2, 5.1, 5.1], "r²SCAN+rVV10": [-0.98, 0.0, 5.2, 5.1, 5.1], "optB88-vdW": [-0.85, 0.0, 5.2, 5.1, 5.1], "RPBE": [-0.2, 0.0, 3.8, 3.7, 3.6]}, {"step": "CH3OH* → CH3O* + H*", "times": "1/2", "rev-vdW-DF2": [-0.51, 0.51, 9.2, 9.9, 10.3], "r²SCAN+rVV10": [-0.6, 0.54, 9.0, 9.6, 10.1], "optB88-vdW": [-0.51, 0.58, 8.6, 9.3, 9.8], "RPBE": [-0.41, 0.71, 7.1, 8.1, 8.8], "bonds_at_the_saddle": "O–H 1.38 Å", "log10_prefactor": 14.4}, {"step": "CH3O* → HCHO* + H*", "times": "1/2", "rev-vdW-DF2": [-0.07, 0.63, 7.6, 8.5, 9.1], "r²SCAN+rVV10": [-0.11, 0.61, 7.8, 8.6, 9.2], "optB88-vdW": [0.01, 0.74, 6.4, 7.4, 8.2], "RPBE": [0.0, 0.74, 6.4, 7.5, 8.2], "bonds_at_the_saddle": "C–H 1.45 Å", "log10_prefactor": 14.0}, {"step": "HCHO* → HCHO(g)", "times": "1/2", "rev-vdW-DF2": [1.44, 1.44, 1.8, 4.4, 6.1], "r²SCAN+rVV10": [1.66, 1.66, -0.6, 2.4, 4.4], "optB88-vdW": [1.42, 1.42, 2.0, 4.5, 6.3], "RPBE": [0.83, 0.83, 8.3, 9.7, 10.7], "log10_prefactor": 17.0}, {"step": "C2* + H* → CHC*", "times": "1/2", "rev-vdW-DF2": [-0.39, 0.66, 6.0, 7.2, 8.1], "r²SCAN+rVV10": [-0.32, 0.73, 5.3, 6.6, 7.6], "optB88-vdW": [-0.44, 0.67, 5.9, 7.2, 8.0], "RPBE": [-0.48, 0.65, 6.1, 7.3, 8.2], "bonds_at_the_saddle": "C–H 1.56 Å", "log10_prefactor": 13.1}, {"step": "CHC* + H* → C2H2*", "times": "1/2", "values": "as above"}, {"step": "C2H2* → C2H2(g)", "times": "1/2", "values": "as above"}]}]}, "competing_reactions": {"fastest_steps_of_each_reactant_and_ligand": {"Rh(CH2CHCHCH2)(Cp)*": [{"step": "Rh(CH2CHCHCH2)(Cp)* → Rh(Cp)* + CH2CHCHCH2*", "note": "Its top is the highest of several saddles.", "rev-vdW-DF2": [-1.41, 0.08, 12.5, 12.6, 12.7], "r²SCAN+rVV10": [-1.5, 0.08, 12.4, 12.5, 12.6], "optB88-vdW": [-1.37, 0.09, 12.3, 12.4, 12.5], "RPBE": [-1.75, 0.06, 12.7, 12.7, 12.8], "bonds_at_the_saddle": "Rh–C 2.26 Å", "log10_prefactor": 13.3}, {"step": "Rh(CH2CHCHCH2)(Cp)* → Rh(CH2CHCHCH2)* + (Cp)*", "note": "Its lowest proposed path only rose, with no saddle, so the barrier is a lower bound for that path.", "rev-vdW-DF2": [-1.2, 0.13, 11.5, 11.8, 11.9], "r²SCAN+rVV10": [-1.19, 0.12, 11.6, 11.8, 12.0], "optB88-vdW": [-1.2, 0.11, 11.7, 11.9, 12.1], "RPBE": [-1.53, 0.04, 12.4, 12.5, 12.6], "log10_prefactor": 12.9}, {"step": "Rh(CH2CHCHCH2)(Cp)* → Rh(cyclo[CCHCHCHCH])(CH2CHCHCH2)* + H*", "values": "as above"}, {"step": "Rh(CH2CHCHCH2)(Cp)* → Rh(CH2CHCHCH2)Cp(g)", "rev-vdW-DF2": [3.84, 3.84, -23.7, -16.5, -11.4], "r²SCAN+rVV10": [4.38, 4.38, -29.4, -21.2, -15.5], "optB88-vdW": [3.79, 3.79, -23.1, -16.0, -11.1], "RPBE": [1.25, 1.25, 3.9, 6.3, 7.9], "log10_prefactor": 17.3}], "CH3OH*": [{"step": "CH3OH* → CH3O* + H*", "values": "as above"}, {"step": "CH3OH* → CH3OH(g)", "rev-vdW-DF2": [0.82, 0.82, 7.8, 9.1, 10.0], "r²SCAN+rVV10": [0.98, 0.98, 6.0, 7.7, 8.8], "optB88-vdW": [0.85, 0.85, 7.4, 8.8, 9.8], "RPBE": [0.2, 0.2, 13.0, 13.1, 13.1], "log10_prefactor": 16.3}, {"step": "CH3OH* → CH2OH* + H*", "rev-vdW-DF2": [-0.35, 0.46, 8.4, 8.9, 9.3], "r²SCAN+rVV10": [-0.45, 0.42, 8.8, 9.3, 9.6], "optB88-vdW": [-0.28, 0.57, 7.1, 7.9, 8.5], "RPBE": [-0.16, 0.68, 6.0, 7.0, 7.7], "bonds_at_the_saddle": "C–H 1.45 Å", "log10_prefactor": 12.9}], "CH2CHCHCH2*": [{"step": "CH2CHCHCH2* → CH2CHCCH2* + H*", "rev-vdW-DF2": [0.47, 0.96, 3.7, 5.2, 6.3], "r²SCAN+rVV10": [0.45, 0.99, 3.3, 4.9, 6.1], "optB88-vdW": [0.56, 1.02, 3.0, 4.7, 5.9], "RPBE": [0.91, 1.15, 1.6, 3.5, 4.9], "bonds_at_the_saddle": "C–H 1.64 Å", "log10_prefactor": 13.6}, {"step": "CH2CHCHCH2* → CH2CHCHCH2(g)", "values": "as above"}], "(Cp)*": [{"step": "(Cp)* → cyclo[CCHCHCHCH]* + H*", "rev-vdW-DF2": [0.12, 0.76, 6.8, 8.0, 8.8], "r²SCAN+rVV10": [-0.07, 0.64, 8.1, 9.1, 9.7], "optB88-vdW": [0.25, 0.91, 5.2, 6.7, 7.7], "RPBE": [0.53, 1.18, 2.4, 4.4, 5.7], "bonds_at_the_saddle": "C–H 1.58 Å", "log10_prefactor": 14.7}]}, "the_precursor_alone": {"about": "One dose and purge of the precursor on the clean face at 400 °C, in rev-vdW-DF2's simulation.", "gases_given_off_less_taken_up_per_nm2": {"H2(g)": 6.0, "Rh(CH2CHCHCH2)Cp(g)": -2.2, "CH2CHCHCH2(g)": 0.76, "C2H2(g)": 0.16}, "left_on_each_nm2": {"CHCHC*": 2.9, "C2*": 2.3, "C*": 0.83, "CCHCHCHC*": 0.43}, "one_of_its_routes": "Rh(CH2CHCHCH2)Cp(g) → Rh(s) + CH2CHCHCH2(g) + CCHCHCHC* + H2(g)", "steps": [{"step": "Rh(CH2CHCHCH2)Cp(g) → Rh(CH2CHCHCH2)(Cp)*", "values": "as above"}, {"step": "Rh(CH2CHCHCH2)(Cp)* → Rh(Cp)* + CH2CHCHCH2*", "values": "as above"}, {"step": "Rh(Cp)* → Rh* + (Cp)*", "rev-vdW-DF2": [0.12, 0.44, 8.0, 8.8, 9.4], "r²SCAN+rVV10": [0.14, 0.46, 7.9, 8.7, 9.3], "optB88-vdW": [0.11, 0.43, 8.1, 8.9, 9.5], "RPBE": [0.16, 0.58, 6.6, 7.6, 8.4], "bonds_at_the_saddle": "Rh–C 2.90 Å", "log10_prefactor": 12.7}, {"step": "(Cp)* → cyclo[CCHCHCHCH]* + H*", "values": "as above"}, {"step": "cyclo[CCHCHCHCH]* → cyclo[CCCHCHCH]* + H*", "values": "as above"}, {"step": "cyclo[CCCHCHCH]* → CCHCHCHC*", "values": "as above"}, {"step": "CH2CHCHCH2* → CH2CHCHCH2(g)", "values": "as above"}, {"step": "2 H* → H2*, with no saddle by assumption", "values": "as above"}, {"step": "H2* → H2(g)", "values": "as above"}, {"step": "Rh* → Rh(s)", "values": "as above"}]}, "by_thermodynamics": {"about": "Each reactant's most favourable overall reaction by itself or with the film, whatever its rate, among the calculated solids and this network's gases, by rev-vdW-DF2's free energy at 300 °C.", "Rh(CH2CHCHCH2)Cp": {"reaction": "Rh(CH2CHCHCH2)Cp(g) → Rh(s) + 25/4 C(s) + 11/4 CH4(g)", "electronic energy, and free energy at 200, 300 and 400 °C with each gas at 1 bar, in eV": {"rev-vdW-DF2": [-4.74, -5.7, -5.88, -6.05], "r²SCAN+rVV10": [-4.87, -5.83, -6.01, -6.18], "optB88-vdW": [-4.88, -5.84, -6.02, -6.19], "RPBE": [-3.77, -4.73, -4.91, -5.08]}, "agreement": "The functionals agree on the sign at 300 °C, where they differ by up to 1.11 eV, or 19% of its mean size."}, "CH3OH": {"reaction": "CH3OH(g) → 1/4 CO2(g) + 3/4 CH4(g) + 1/2 H2O(g)", "electronic energy, and free energy at 200, 300 and 400 °C with each gas at 1 bar, in eV": {"rev-vdW-DF2": [-0.68, -0.99, -1.04, -1.09], "r²SCAN+rVV10": [-0.7, -1.01, -1.06, -1.11], "optB88-vdW": [-0.68, -0.99, -1.04, -1.1], "RPBE": [-0.78, -1.09, -1.15, -1.2]}, "agreement": "The functionals agree on the sign at 300 °C, where they differ by up to 0.11 eV, or 10% of its mean size."}}, "decomposition_in_the_gas": {"method": "Single points in Gaussian bases in our DFT code, on PBE0-D3(BJ) structures, for the single steps that a search with the learned potential OrbMol-v2 found likeliest. Saddles have transition-state theory's rates, and bonds that break without one a ceiling, from rejoining at every collision. The rates are for 10 Pa of the vapour in 100 Pa of N2, and are forward ones alone, so less is lost where the products rejoin. Surfaces, chains and routes of several steps aren't counted, and can be far faster. Against 5 measured rates of silanes' and aluminium alkyls' eliminations at high pressure, the rates were off by a mean factor of 18.1 in ωB97M-V, 19.8 in PBE0-D3(BJ) and 86.0 in r²SCAN-D4. As free-energy barriers, in ωB97M-V, 8 differences between them of over 0.2 eV (0.68 on average) were 29% off, and 100% had the right sign. So ωB97M-V missed our pass mark (tenfold, with differences under 50% off and 85% right in sign). No transition metal's rate was checked, nor the slowing at low pressure. These rates aren't in the simulation.", "Rh(CH2CHCHCH2)Cp": {"fastest_at_400_°C": "Rh(CH2CHCHCH2)Cp → RhCp + CH2CHCHCH2", "doubts": ["Some of these results are doubtful; see the notes after them."], "log10 of a ceiling on the calculated channels' forward rate per second at 200, 300 and 400 °C": {"ωB97M-V": [-13.3, -7.4, -3.3], "PBE0-D3(BJ)": [-15.5, -9.2, -4.9], "r²SCAN-D4": [-17.8, -11.2, -6.5], "ωB97M(2)": [-20.0, -13.0, -8.1], "CCSD(T)": [-18.4, -11.7, -6.9]}, "notes_on_the_results": {"doubts": ["The fastest channel, Rh(CH2CHCHCH2)Cp → RhCp + CH2CHCHCH2, needs a change of spin, so its real rate may be lower by many powers of ten.", "ωB97M-V's energy of Rh(CH2CHCHCH2)Cp → RhCp + CH2CHCHCH2 is 47 kJ/mol below CCSD(T)'s 361 (both electronic), so the main value is unsure."]}}, "CH3OH": {"fastest_at_400_°C": "CH3OH → CH3 + OH", "log10 of a ceiling on the calculated channels' forward rate per second at 200, 300 and 400 °C": {"ωB97M-V": [-27.2, -20.1, -15.0], "PBE0-D3(BJ)": [-26.3, -19.3, -14.4], "r²SCAN-D4": [-24.5, -17.9, -13.2], "ωB97M(2)": [-27.5, -20.3, -15.2], "CCSD(T)": [-26.8, -19.7, -14.8]}}}}, "simulated_growth": {"about": "Simulated every 25 °C. Growth is the metal's atoms a nm² in the last cycle, and counts from 0.15. It's unlimited, as in chemical vapour deposition, if it's over 30 or if a dose of the precursor by itself still deposits over a quarter as much after 200 to 1,900 s of it, on the shared steps, which lack any traps or routes that this cycle's add. That deposit may then still be changing, by tenfold or more. What one reactant deposits otherwise is named at about that share, and etching is a net loss of the metal. Such rates assume an endless supply of gas. Self-limited growth needn't be saturated, since the cycle may clear the residues that stop a reactant by itself. A window is where growth is self-limited, the metal's share of the deposit is within 9 at.% of the film's, the precursor doesn't go on depositing with its residues, and no foreign solid is named. One is named only if it's favoured at the end of every dose (in unlimited growth, of the precursor's), among the elements and the incomplete set of compounds, nearly all binary, that were calculated. The face also has to hold over one atom a nm² of each of its foreign elements, even if only in whole ligands, so a solid may be favoured within a window too. Of several, the one that gains most for each of its atoms is named, though another may be more stable. All four functionals put every checked deposition from a halide, a carbonyl or RuO4 too far uphill, by about half of its enthalpy's mean size, so a lack of growth, or etching, may be false even where they agree.", "doubt": "In the model all sites are alike, and each fragment and top has the best place that was found, so on this face every site can act as the step's edge, and the terraces have no paths of their own. As the precursor lands, a ligand already lets go of much of its hold on the metal, so its binding includes that, and its first barriers aren't those of the whole molecule. Whether a search finds such a form is partly chance, and can make similar precursors' binding differ by over 2 eV. The precursor's carbon has no sink in the model's main runs, so any that stays shuts the face, and limits the growth by assumption. A lack of deposition by the precursor alone, or a window's upper end, is therefore no sign that it's stable. In the other limit, if its carbon can also become graphite with no barrier, which may be too easy, the precursor alone first goes on depositing at 325 °C in rev-vdW-DF2. Only bare C atoms and chains become graphite, so any other fragments can jam the face, and delay that by over 100 K.", "rev-vdW-DF2": {"outcomes": {"50 to 550 °C": "no growth of Rh, with solid C favoured", "575 to 650 °C": "self-limited growth, with solid C favoured"}, "°C": [100, 150, 200, 250, 300, 350, 400], "Rh in a cycle": [0, 0, 0, 0, 0, 0, 0.0081], "Rh from the precursor alone, with no sink for its carbon": [0, 0, 0, 0, 0, 0, 0], "Rh from the precursor alone, if its residues can form solids, and its carbon graphite, with no barrier": [0, 0.019, 0, 0, 0, 3.8, 3.8], "C left in broken ligands by its first dose": [19, 19, 19, 18, 17, 17, 16], "at_400_°C_where_the_cycles_give_no_growth": {"left_on_each_nm2": {"C2*": 5.9, "C*": 1.7, "CHCHC*": 0.28}, "most_limiting_step": "C2H2* → C2H2(g), in the dose and purge of CH3OH. Its barrier on the bare face is 3.15 eV. Made ten times faster both ways, it raises the growth a few cycles later from 0.0081 to 0.052, the most of 19 tried that pile up no residue. Over the last 20 of 200 more cycles the mean growth is 0.054 with that haste, and 0.0081 without."}}, "r²SCAN+rVV10": {"outcomes": {"50 to 575 °C": "no growth of Rh, with solid C favoured", "600 to 650 °C": "self-limited growth, with solid C favoured"}, "°C": [100, 150, 200, 250, 300, 350, 400], "Rh in a cycle": [0, 0, 0, 0, 0, 0, 0], "Rh from the precursor alone, with no sink for its carbon": [0, 0, 0, 0, 0, 0, 0], "Rh from the precursor alone, if its residues can form solids, and its carbon graphite, with no barrier": [0, 0, 0.011, 0, 0, 0, 3.5], "C left in broken ligands by its first dose": [19, 19, 19, 18, 18, 17, 17], "at_400_°C_where_the_cycles_give_no_growth": {"left_on_each_nm2": {"C2*": 3.0, "CHCHC*": 2.4, "C*": 1.6, "CCHCHCHC*": 0.11}, "most_limiting_step": "C2H2* → C2H2(g), in the dose and purge of CH3OH. Its barrier on the bare face is 3.50 eV. Made ten times faster both ways, it raises the growth a few cycles later from 0.0033 to 0.02, the most of 18 tried that pile up no residue. Over the last 20 of 200 more cycles the mean growth is 0.018 with that haste, and 0.0033 without."}}, "optB88-vdW": {"outcomes": {"50 to 425 °C": "no growth of Rh, with solid C favoured", "450 to 650 °C": "self-limited growth, with solid C favoured"}, "°C": [100, 150, 200, 250, 300, 350, 400], "Rh in a cycle": [0, 0, 0, 0, 0, 0.011, 0.057], "Rh from the precursor alone, with no sink for its carbon": [0, 0, 0, 0, 0, 0, 0.025], "Rh from the precursor alone, if its residues can form solids, and its carbon graphite, with no barrier": [0, 0, 0, 0, 0, 4.0, 3.9], "C left in broken ligands by its first dose": [19, 19, 19, 18, 18, 17, 16], "at_400_°C_where_the_cycles_give_no_growth": {"left_on_each_nm2": {"C2*": 5.7, "C*": 1.7, "CHCHC*": 0.56, "CCHCHCHC*": 0.06}, "most_limiting_step": "C2H2* → C2H2(g), in the dose and purge of CH3OH. Its barrier on the bare face is 2.98 eV. Made ten times faster both ways, it raises the growth a few cycles later from 0.057 to 0.22, the most of 16 tried that pile up no residue. Over the last 20 of 200 more cycles the mean growth is 0.31 with that haste, and 0.057 without."}}, "RPBE": {"outcomes": {"50 to 650 °C": "no growth of Rh, with solid C favoured"}, "°C": [100, 150, 200, 250, 300, 350, 400], "Rh in a cycle": [0, 0, 0, 0, 0, 0, 0], "Rh from the precursor alone, with no sink for its carbon": [0, 0, 0, 0, 0, 0, 0], "Rh from the precursor alone, if its residues can form solids, and its carbon graphite, with no barrier": [0.0058, 0.016, 0, 5.8, 5.8, 8.0, 5000], "C left in broken ligands by its first dose": [11, 14, 14, 12, 12, 12, 11], "at_400_°C_where_the_cycles_give_no_growth": {"left_on_each_nm2": {"C*": 5.8, "C2*": 2.3, "Rh*": 0.079}, "most_limiting_step": "None was confirmed. Making Rh(cyclo[CCHCHCHCH])(CH2CHCHCH2)* → Rh(CH2CHCHCH2)* + cyclo[CCHCHCHCH]* ten times faster both ways raises the growth a few cycles later from 4e-05 to 6.7e-05, the most of 17 tried that pile up no residue, but that gain fades. Over the last 20 of 200 more cycles the mean growth is 5.6e-05 with that haste, and 4.1e-05 without. No other step was followed so long."}}, "rev-vdW-DF2, if every adsorbate crowds every other": {"50 to 550 °C": "no growth of Rh, with solid C favoured", "575 to 650 °C": "self-limited growth, with solid C favoured"}}, "one_simulated_cycle": {"about": "Cycle 4 of rev-vdW-DF2's simulation at 575 °C, on each nm². Only the largest amounts are given.", "doses": [{"dose": "Rh(CH2CHCHCH2)Cp", "gases_given_off_less_taken_up": {"H2(g)": 0.34, "Rh(CH2CHCHCH2)Cp(g)": -0.18, "CH2CHCHCH2(g)": 0.17, "C2H2(g)": 0.11}, "left_after_its_purge": {"C2*": 6.1, "C*": 2.2, "Rh*": 0.11}}, {"dose": "CH3OH", "gases_given_off_less_taken_up": {"CH3OH(g)": -2.2, "H2(g)": 2.1, "HCHO(g)": 1.9, "C2H2(g)": 0.34, "CO(g)": 0.25}, "left_after_its_purge": {"C2*": 5.3, "C*": 3.1, "Rh*": 0.11}}]}, "simulated_window_up_to_400_°C": {"rev-vdW-DF2": "none", "r²SCAN+rVV10": "none", "optB88-vdW": "none", "RPBE": "none", "agreement": "No functional has one.", "rev-vdW-DF2, if every adsorbate crowds every other": "none"}}